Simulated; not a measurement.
{"formula": "La2Pd4GaP3", "space_group": "P-4m2", "property": "plasma frequency and Fermi velocity", "method": {"name": "r²SCAN", "program": "The DFT code and BoltzTraP2 26.3.1", "known_error": "In our tests on 28 metals, its plasma frequencies missed the measured ones by 13% in the median and were mostly too high, most of all in the magnets Fe and FeSn, at 1.7 and 2.6 times the measured."}, "notes": ["BoltzTraP2 interpolated the bands from 288 irreducible k-points. The sums over the Fermi surface are at 300 K, without spin–orbit coupling. The plasma frequency is Drude's, unscreened. All electrons are taken to have one mean free path λ, which isn't calculated. Correlations that make electrons heavier are left out."], "values": {"plasma_frequency_eV": 3.98, "rms_fermi_velocity_1e5_m_per_s": 5.32, "resistivity_times_mean_free_path_1e-16_ohm_m2": 17.2, "lowest_plasma_frequency_eV": 3.19, "highest_plasma_frequency_eV": 4.32, "resistivity_times_mean_free_path_along_best_axis_1e-16_ohm_m2": 14.7, "resistivity_times_mean_free_path_along_worst_axis_1e-16_ohm_m2": 26.0}, "structure": {"cell": {"a": 4.254, "c": 10.077}, "sites": [["La", "2g", 0, 0.5, 0.2445], ["Pd", "1a", 0, 0, 0], ["Pd", "1b", 0.5, 0.5, 0], ["Pd", "2g", 0, 0.5, 0.6285], ["Ga", "1c", 0.5, 0.5, 0.5], ["P", "1d", 0, 0, 0.5], ["P", "2g", 0, 0.5, 0.8665]], "relaxed_in": "r²SCAN", "starting_structure": "a calculated one from the Alexandria database"}, "ground_state": {"method": "r²SCAN", "program": "dft", "energy_above_hull_meV_per_atom": 82, "magnetic_order": "none"}, "notes_on_the_results": {"notes": ["The plasma frequency is 4.32 eV in the ab plane and 3.19 along c, with a root mean square of 3.98. On their own k-mesh, these sums have 0.39 states per eV and atom at the Fermi level.", "The resistivity times λ is 14.7 × 10⁻¹⁶ Ω m² in the ab plane and 26.0 along c, with a harmonic mean of 17.2."]}, "run_times": {"this_property": ["r²SCAN single point with band energies (10 atoms, 256 k-points, bands at 50 k-points): 25 s on 4 vCPUs (AMD EPYC).", "r²SCAN single point with band energies, 4 runs (10 atoms, 256 k-points): from 13 s (bands at 288 k-points) to 33 s (bands at 320 k-points) on 16 vCPUs (AMD EPYC), summing to 90 s.", "BoltzTraP2, band interpolation and Boltzmann transport, 3 runs (10 atoms, 5 bands): from 4 s (50 irreducible k-points) to 5 s (288 irreducible k-points) on 4 vCPUs (AMD EPYC), summing to 14 s.", "Together these used 27 vCPU-minutes."]}}